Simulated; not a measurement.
{"formula": "Cs3Sb2Cl9", "space_group": "P-3m1", "property": "an insulator's quasiparticle gap, with spin–orbit coupling", "method": {"name": "G₀W₀ with spin–orbit coupling, starting from the crystal as relaxed in r²SCAN+rVV10", "program": "dft", "run_in": "G₀W₀ with spin–orbit coupling", "as_run": ["G₀W₀ from r²SCAN, by the DFT code, on the structure that r²SCAN+rVV10 relaxed in the DFT code, with the screening's full dependence on frequency and without phonons. Each band edge is then moved as spin–orbit coupling moves it in r²SCAN."], "by_quantity": ["band gap, least direct gap: G₀W₀ from r²SCAN, plus r²SCAN's shift by spin–orbit coupling"], "in_general": "One step of many-body perturbation theory corrects the band edges, usually r²SCAN's. With elements beyond Ni, each then moves as spin–orbit coupling moves it in r²SCAN. Excitons and phonons are left out. On 23 heavy-atom crystals it missed measured gaps by 0.2 eV on average and 0.9 at worst, mostly too wide. Beyond those, CsF's was 0.8 too narrow. Copper's filled d levels make gaps about 1 eV too narrow, probably partly because our basis is incomplete. The DFT code calculates the quasiparticle levels, and r²SCAN's with and without the coupling. Our own scripts extrapolate the first in plane waves and k-points, interpolate them onto the crystal's denser bands, and add the coupling's effect.", "caveats": ["No parameter was fitted to measurement, but r²SCAN is G₀W₀'s usual start here because it came nearest to measured gaps in tests, which may have included this crystal."]}, "notes": ["G₀W₀ from r²SCAN, by the DFT code, on the structure that r²SCAN+rVV10 relaxed in the DFT code, with the screening's full dependence on frequency and without phonons. Each band edge is then moved as spin–orbit coupling moves it in r²SCAN."], "caution": "Some of these results are doubtful; see the notes after them.", "structure": {"cell": {"a": 7.497, "c": 9.232}, "sites": [["Cs", "1a", 0, 0, 0], ["Cs", "2d", "1/3", "2/3", 0.3311], ["Sb", "2d", "1/3", "2/3", 0.8094], ["Cl", "3e", 0.5, 0, 0], ["Cl", "6i", 0.1714, 0.8286, 0.6611]], "relaxed_in": "r²SCAN+rVV10", "starting_structure": "a measured one from the Crystallography Open Database"}, "values": {"band_gap_by_G₀W₀_plus_r²SCAN's_shift_by_spin–orbit_coupling_in_eV": 3.64, "least_direct_gap_by_G₀W₀_plus_r²SCAN's_shift_by_spin–orbit_coupling_in_eV": 3.8, "excess_of_the_least_direct_gap_over_the_band_gap_by_G₀W₀_plus_r²SCAN's_shift_by_spin–orbit_coupling_in_eV": 0.16}, "notes_on_the_results": {"notes": ["Band gap in G₀W₀, with spin–orbit coupling: 3.64 eV, indirect, from Γ to A. The least direct gap is 3.80 eV, at Γ. Without the coupling the band gap is 3.90 eV. The steps and the error that follow are of that gap.", "In r²SCAN without rVV10, G₀W₀'s two edge states lie 2.46 eV apart. With bare exact exchange in place of r²SCAN's exchange and correlation they would lie 7.8 eV apart, so screening takes back 3.9 eV. The quasiparticles' weights Z are 0.79 at the top and 0.81 at the bottom.", "Convergence: 18 k-points, with the screening and the empty bands cut off at 100 eV, give an unconverged 3.67 eV. Extrapolating the mesh, from 8 and 18 points, changes that by −0.04 eV. Extrapolating the basis, by runs with harder PAW files and cutoffs of up to 260 eV on a coarser mesh, and by a remainder that is fitted to higher cutoffs in small cells, changes it by +0.26 eV. An edge lies between the mesh's points, where the correction is interpolated. The numerical error is about ±0.07 eV, mostly from the basis."], "on_the_method": {"caveats": ["An edge lies between the mesh's points, where the correction is interpolated. The numerical error is about ±0.07 eV, mostly from the basis."], "uncertainty_of_the_calculation": {"band gap": "0.07 eV"}}}, "run_times": {"this_calculation": ["G₀W₀@r²SCAN quasiparticle energies with their ground state, 3 runs (14 atoms): from 32 s (2×2×2 k-mesh, 1,080 bands, 100 eV screening cutoff) to 3.3 min (6 k-points, 1,164 bands, 105 eV screening cutoff) on 4 vCPUs (AMD EPYC), summing to 4.9 min.", "G₀W₀@r²SCAN quasiparticle energies with their ground state, 2 runs (14 atoms): 44 s (18 k-points, 1,080 bands, 100 eV screening cutoff) and 3.1 min (6 k-points, 2,229 bands, 165 eV screening cutoff) on 16 vCPUs (AMD EPYC).", "G₀W₀@r²SCAN quasiparticle energies with their ground state (14 atoms, 6 k-points, 4,344 bands, 260 eV screening cutoff): 8.8 min on 60 vCPUs (AMD EPYC).", "r²SCAN+rVV10 single point with band energies, 2 runs (14 atoms, 18 k-points): 6 s (bands at 1 k-point) and 7 s (bands at 4 k-points) on 4 vCPUs (AMD EPYC).", "r²SCAN single point, 2 runs (14 atoms): 12 s (18 k-points) and 25 s (100 k-points) on 4 vCPUs (AMD EPYC).", "r²SCAN single point with band energies, 3 runs (14 atoms, 18 k-points): from 7 s (bands at 2 k-points) to 23 s (bands at 24 k-points) on 4 vCPUs (AMD EPYC), summing to 48 s.", "r²SCAN+SOC single point with band energies (14 atoms, 18 k-points, with a search for the band edges over many further k-points): 36 s on 16 vCPUs (Intel Xeon).", "Together these used 10 vCPU-hours."]}}